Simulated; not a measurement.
{"formula": "Na3Li2AlSi2O8", "space_group": "Cmce", "property": "Bader charges", "method": {"name": "r²SCAN, with Bader's analysis of the density", "program": "our DFT code", "known_error": "In our tests on over 100 crystals, our DFT code's and VASP's mean charges of an element differed by 0.01 e in the median, and by about 0.3 e at most, in perchlorates, where our DFT code's match a calculation with all the electrons."}, "notes": ["A Bader charge is not an oxidation state: in a salt it's usually smaller, and in an alloy it also counts how the atoms share the space.", "Our own script averages the atoms' charges, and gives any maximum of the density on a bond between two like atoms of a non-metal or metalloid to those atoms.", "The remaining notes are on the crystal's structure and ground state.", "The gap in r²SCAN is typically 20 to 30% too narrow, by our tests."], "structure": {"cell": {"a": 14.016, "b": 14.638, "c": 7.096}, "sites": [["Na", "8d", 0.1211, 0, 0], ["Na", "8e", 0.25, 0.1511, 0.25], ["Na", "8f", 0, 0.135, 0.7508], ["Li", "16g", 0.0942, 0.2418, 0.0128], ["Al", "8d", 0.337, 0, 0], ["Si", "8e", 0.25, 0.3446, 0.25], ["Si", "8f", 0, 0.0978, 0.2837], ["O", "8f", 0, 0.133, 0.0678], ["O", "8f", 0, 0.1713, 0.4488], ["O", "16g", 0.0943, 0.029, 0.3046], ["O", "16g", 0.1547, 0.2171, 0.7647], ["O", "16g", 0.2422, 0.0886, 0.561]], "relaxed_in": "r²SCAN", "starting_structure": "a calculated one from the Materials Project"}, "values": {"mean_charges_e": {"Na": 0.88, "Li": 0.9, "Al": 2.57, "Si": 3.31, "O": -1.7}, "mean_basin_volumes_Å3": {"Na": 8.4, "Li": 3.2, "Al": 3.5, "Si": 2.8, "O": 17.7}}, "ground_state": {"method": "r²SCAN", "program": "our DFT code", "energy_above_hull_meV_per_atom": 4, "magnetic_order": "none"}, "run_times": {"this_property": ["Our DFT code, r²SCAN single point with Bader charges (64 atoms, 54 k-points): 35 s on 16 vCPUs (AMD EPYC)."]}}